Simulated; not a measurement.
{"formula": "Sr2Pd3InAs4", "space_group": "P-4m2", "property": "plasma frequency and Fermi velocity", "method": {"name": "r²SCAN", "program": "The DFT code and BoltzTraP2 26.3.1", "known_error": "In our tests on 28 metals, its plasma frequencies missed the measured ones by 13% in the median and were mostly too high, most of all in the magnets Fe and FeSn, at 1.7 and 2.6 times the measured."}, "notes": ["BoltzTraP2 interpolated the bands from 1560 irreducible k-points. The sums over the Fermi surface are at 300 K, without spin–orbit coupling. The plasma frequency is Drude's, unscreened. All electrons are taken to have one mean free path λ, which isn't calculated. Correlations that make electrons heavier are left out."], "values": {"plasma_frequency_eV": 3.04, "rms_fermi_velocity_1e5_m_per_s": 4.06, "resistivity_times_mean_free_path_1e-16_ohm_m2": 24.1, "lowest_plasma_frequency_eV": 2.23, "highest_plasma_frequency_eV": 3.37, "resistivity_times_mean_free_path_along_best_axis_1e-16_ohm_m2": 20.7, "resistivity_times_mean_free_path_along_worst_axis_1e-16_ohm_m2": 35.7}, "structure": {"cell": {"a": 4.438, "c": 10.754}, "sites": [["Sr", "2g", 0, 0.5, 0.2666], ["Pd", "1a", 0, 0, 0], ["Pd", "2g", 0, 0.5, 0.615], ["In", "1b", 0.5, 0.5, 0], ["As", "1c", 0.5, 0.5, 0.5], ["As", "1d", 0, 0, 0.5], ["As", "2g", 0, 0.5, 0.8487]], "relaxed_in": "r²SCAN", "starting_structure": "a calculated one from the Alexandria database"}, "ground_state": {"method": "r²SCAN", "program": "dft", "energy_above_hull_meV_per_atom": 74, "magnetic_order": "none"}, "notes_on_the_results": {"notes": ["The plasma frequency is 3.37 eV in the ab plane and 2.23 along c, with a root mean square of 3.04. On their own k-mesh, these sums have 0.46 states per eV and atom at the Fermi level.", "The resistivity times λ is 20.7 × 10⁻¹⁶ Ω m² in the ab plane and 35.7 along c, with a harmonic mean of 24.1."]}, "run_times": {"this_property": ["r²SCAN single point with band energies (10 atoms, 200 k-points, bands at 50 k-points): 40 s on 4 vCPUs (AMD EPYC).", "r²SCAN single point with band energies, 9 runs (10 atoms, 200 k-points): from 13 s (bands at 105 k-points) to 54 s (bands at 637 k-points) on 16 vCPUs (AMD EPYC), summing to 5.2 min.", "BoltzTraP2, band interpolation and Boltzmann transport, 5 runs (10 atoms): from 3 s (5 bands, 50 irreducible k-points) to 17 s (6 bands, 1,560 irreducible k-points) on 4 vCPUs (Intel Xeon), summing to 32 s.", "Together these used 88 vCPU-minutes."]}}